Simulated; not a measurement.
{"series": "Si3H8* → SiH3SiHSiH3* + H* on CoSi(100)", "what_changes": "the layer that covers the face", "about": "These values are gathered from the members' own records, and the series may have further members that aren't given here. A pair of members is compared in the methods that have both. The methods disagree on it if two put it in opposite orders, each by more than any stated margin, and it's otherwise too close to tell if one is within that margin. Signs are counted likewise. A percentage is null where the mean size is within the margin. Agreement between methods doesn't show that they're right.", "quantities": [{"quantity": "the top above the free molecule, in eV", "methods_and_checks": ["Plane-wave PAW DFT. rev-vdW-DF2 made the structures and vibrations, from starts that learned potentials proposed, and r²SCAN+rVV10, optB88-vdW and RPBE are single points on those structures. optB88-vdW is close kin to rev-vdW-DF2, so their agreement shows little. RPBE has no dispersion, so it binds large fragments too weakly, to the slab and to each other. A star marks what is adsorbed. Energies are electronic, with no zero-point energy unless they say so. PET-MAD ran with D3 dispersion. A covered cell keeps its whole layer, and no barrier to getting through that is counted. Against 15 barriers of small molecules on Ru, Rh, Ir and NiAl, derived from measurements (three are those of functionals that match molecular beams, one of them RPBE), the mean absolute error was 0.41 eV (46% of the mean size) in rev-vdW-DF2, 0.50 (55%) in r²SCAN+rVV10, 0.35 (39%) in optB88-vdW and 0.16 (18%) in RPBE. On average rev-vdW-DF2 put the 7 from the gas 0.56 eV (77%) too low, the 5 splittings on the surface 0.29 eV (31%) too low and the 3 recombinations 0.28 eV (22%) too high. In rev-vdW-DF2, 29 differences between them of over 0.2 eV (0.87 on average) were 58% off, and 86% had the right sign. So rev-vdW-DF2 missed our pass mark (0.2 eV and 25%, with differences under 50% off and 85% right in sign). RPBE met it. Trends between faces are barely tested. No measured case had a halogen, a precursor or a large ligand, or was on Mo or a silicide. That check is of clean faces. Among spectators only two values were checked, water's binding among O on Ru and CO's barrier to burning among O on Rh (with 0.44 of a layer, against the measured 0.5), and the mean absolute error was 0.18 eV (20% of the mean size) in rev-vdW-DF2, 0.33 (37%) in r²SCAN+rVV10, 0.18 (21%) in optB88-vdW and 0.27 (30%) in RPBE. These are too few for a pass."], "members": [{"member": "none", "note": "In DFT a rough band between a minimum of the reactants and one of the products showed no saddle above both, so the top is the highest minimum on it.", "rev-vdW-DF2": -3.18, "r²SCAN+rVV10": -3.7, "optB88-vdW": -2.84, "RPBE": -1.79}, {"member": "iPr-dad*, 1 in the cell, or 0.6 a nm² (iPr-dad is 1,4-diisopropyl-1,4-diazabutadiene, C8H16N2)", "note": "Its own record lists doubts.", "rev-vdW-DF2": -3.22, "r²SCAN+rVV10": -3.71, "optB88-vdW": -2.91, "RPBE": -1.53}, {"member": "iPr-amd*, 2 in the cell, or 1.3 a nm² (iPr-amd is N,N'-diisopropylacetamidinate, C8H17N2)", "note": "Its own record lists doubts.", "rev-vdW-DF2": -2.95, "r²SCAN+rVV10": -3.47, "optB88-vdW": -2.68, "RPBE": -0.8}, {"member": "(Cp)*, 3 in the cell, or 1.9 a nm² (Cp is cyclopentadienyl, C5H5)", "note": "Its own record lists doubts.", "rev-vdW-DF2": -2.8, "r²SCAN+rVV10": -3.24, "optB88-vdW": -2.5, "RPBE": -1.12}, {"member": "(EtCp)*, 3 in the cell, or 1.9 a nm² (EtCp is ethylcyclopentadienyl, C7H9)", "note": "Its own record lists doubts.", "rev-vdW-DF2": -2.37, "r²SCAN+rVV10": -2.83, "optB88-vdW": -2.08, "RPBE": -0.65}, {"member": "acac*, 4 in the cell, or 2.6 a nm² (acac is acetylacetonate, C5H7O2)", "note": "Its own record lists doubts.", "rev-vdW-DF2": -1.21, "r²SCAN+rVV10": -1.67, "optB88-vdW": -1.14, "RPBE": -0.03}, {"member": "Me-amd*, 5 in the cell, or 3.2 a nm² (Me-amd is N,N'-dimethylacetamidinate, C4H9N2)", "note": "Its own record lists doubts. ", "r²SCAN+rVV10": -0.31, "optB88-vdW": 0.72, "RPBE": 3.49}, {"member": "CH2CHCH2*, 4 in the cell, or 3.4 a nm²", "note": "Its own record lists doubts. ", "rev-vdW-DF2": -1.23, "r²SCAN+rVV10": -1.64, "optB88-vdW": -0.98, "RPBE": 0.79}, {"member": "CO*, 4 in the cell, or 3.4 a nm²", "note": "Its own record lists doubts.", "rev-vdW-DF2": -2.28, "r²SCAN+rVV10": -2.64, "optB88-vdW": -2.1, "RPBE": -1.0}, {"member": "PF3*, 5 in the cell, or 4.3 a nm²", "note": "Its own record lists doubts.", "rev-vdW-DF2": 0.1, "r²SCAN+rVV10": -0.14, "optB88-vdW": 0.18, "RPBE": 1.97}, {"member": "Cl*, 10 in the cell, or 8.5 a nm²", "note": "Its own record lists doubts. ", "rev-vdW-DF2": 0.96, "r²SCAN+rVV10": 0.88, "optB88-vdW": 1.2, "RPBE": 2.89}, {"member": "Si*, 16 in the cell, or 13.7 a nm²", "note": "Its own record lists doubts.", "rev-vdW-DF2": -0.15, "r²SCAN+rVV10": -0.11, "optB88-vdW": -0.16, "RPBE": 0.84}]}]}